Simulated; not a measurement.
{"formula": "ScPdPtAg", "space_group": "Pmmm", "property": "relaxed structure and formation energy", "method": {"name": "r²SCAN", "program": "our DFT code", "known_error": "On alloys and other crystals with few anions or none in our tests, it missed measured formation enthalpies by 0.05 eV per atom and volumes by 1.5% on average. Its competing phases and elements may have used any of our builds. Put on one zero, their energies agreed within 0.13 meV per atom in nine of ten, but about one magnetic run in fifty ended in another state."}, "notes": ["A learned potential took the relaxation's first steps, and DFT finished it. No distortion of lower symmetry was looked for, except any that an order of spins or orbitals brings, so the crystal may be unstable against one.", "The values with spin–orbit coupling rest on a further run, with no atom moved. All the others leave it out. In our tests on six compounds, our DFT code and VASP differed by 0.01 eV per atom on average in the coupling's effect on the formation energy.", "The hull is built from a list of measured and predicted phases of these elements, in the same method. Most of those were relaxed by a learned potential and then loosely by DFT, which in a few left the potential's cell as it was.", "In our tests the cohesive energies of 22 transition metals missed by 0.4 eV per atom on average, and a compound carries its elements' errors in proportion.", "The states at the Fermi level are averaged over about 0.1 eV.", "The formation energy is relative to hcp Sc (ferromagnetic in r²SCAN, unlike the real metal; the moments lower that metal by about 40 meV per Sc atom), fcc Pd (ferromagnetic in r²SCAN, unlike the real metal; the moments lower that metal by about 10 meV per Pd atom), fcc Pt and fcc Ag.", "Our list of phases has no other structure of this formula, so none was compared."], "structure": {"cell": {"a": 3.832, "b": 4.059, "c": 4.188}, "sites": [["Sc", "1a", 0, 0, 0], ["Pd", "1d", 0.5, 0, 0.5], ["Pt", "1f", 0.5, 0.5, 0], ["Ag", "1g", 0, 0.5, 0.5]], "relaxed_in": "r²SCAN", "before_relaxation": {"source": "a calculated one from the Alexandria database", "space_group": "Pmmm", "cell": {"a": 3.884, "b": 4.061, "c": 4.235}, "sites": [["Sc", "1a", 0, 0, 0], ["Pd", "1d", 0.5, 0, 0.5], ["Pt", "1f", 0.5, 0.5, 0], ["Ag", "1g", 0, 0.5, 0.5]]}}, "values": {"formation_energy_eV_per_atom": -0.791, "energy_above_hull_meV_per_atom": 33, "cohesive_energy_eV_per_atom": 4.96, "band_gap_eV": 0.0, "states_at_fermi_level_per_eV_per_atom": 0.15, "unenhanced_sommerfeld_coefficient_mJ_per_K2_per_mol_of_atoms": 0.36, "density_g_per_cm3": 11.58, "volume_Å3_per_atom": 16.29, "magnetic_order": "none", "formation_energy_with_spin_orbit_eV_per_atom": -0.775, "band_gap_with_spin_orbit_eV": 0.0, "states_at_fermi_level_with_spin_orbit_per_eV_per_atom": 0.15, "dimensions_of_bonding": 3, "is_polar": false, "nearest_neighbours_Å": {"Pd–Ag": 2.79, "Sc–Pt": 2.79}, "neighbours": {"Sc": "4 Pt at 2.79 Å, 4 Pd at 2.84 Å and 4 Ag at 2.92 Å [cuboctahedron]", "Pd": "4 Ag at 2.79 Å, 4 Sc at 2.84 Å and 4 Pt at 2.92 Å [cuboctahedron]", "Pt": "4 Sc at 2.79 Å, 4 Ag at 2.84 Å and 4 Pd at 2.92 Å [cuboctahedron]", "Ag": "4 Pd at 2.79 Å, 4 Pt at 2.84 Å and 4 Sc at 2.92 Å [cuboctahedron]"}, "shortest_distances_of_other_pairs_Å": {"Sc–Sc": 3.83, "Pd–Pd": 3.83, "Pt–Pt": 3.83, "Ag–Ag": 3.83}, "lowest_mixture_of_other_formulas": [{"formula": "Sc2Pd5Ag", "space_group": "Pbam", "share_of_atoms": 0.4, "formation_energy_eV_per_atom": -0.818, "structure_is_from": "Alexandria"}, {"formula": "ScPt2", "space_group": "I4_1/amd", "share_of_atoms": 0.3, "formation_energy_eV_per_atom": -1.218, "structure_is_from": "Alexandria"}, {"formula": "Ag", "share_of_atoms": 0.2}, {"formula": "ScPt", "space_group": "Cmcm", "share_of_atoms": 0.1, "formation_energy_eV_per_atom": -1.32, "structure_is_from": "OQMD"}], "energy_above_that_mixture_meV_per_atom": 33}, "notes_on_the_results": {"notes": ["The ScPt in the mixture lies 15 meV per atom below a measured form, which is in space group Pm-3m (COD 1523662).", "No lower state came from starting with parallel spins.", "Its electrons could fill whole bands, but these overlap the next by at least 1.60 eV."]}, "run_times": {"relaxation_and_ground_state": ["The learned potential PET-MAD, first guess at the structure, which DFT may not use (4 atoms): 14 s on 4 vCPUs (AMD EPYC).", "Our DFT code, r²SCAN single point, 4 runs (4 atoms): from 6 s (490 k-points, light settings) to 10 s (490 k-points, spin-polarised, light settings) on 4 vCPUs (AMD EPYC), summing to 32 s.", "Our DFT code, r²SCAN relaxation (4 atoms, 588 k-points, 5 steps): 17 s on 4 vCPUs (AMD EPYC).", "Our DFT code, r²SCAN relaxation (4 atoms, 3,168 k-points, 5 steps): 19 s on 16 vCPUs (AMD EPYC).", "Our DFT code, r²SCAN single point with band energies (4 atoms, 672 k-points, bands at 498 k-points): 15 s on 4 vCPUs (AMD EPYC).", "Our DFT code, r²SCAN single point with density of states (4 atoms, 2,304 k-points): 23 s on 4 vCPUs (AMD EPYC).", "Our DFT code, r²SCAN+SOC single point with density of states (4 atoms, 2,304 k-points): 28 s on 16 vCPUs (AMD EPYC).", "Together these used 19 vCPU-minutes."]}}